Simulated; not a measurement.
{"material": "rutile TiO₂ with 1 Sn for Ti in 16 formula units, stress-free", "wanted": "its energy against competing phases", "series": ["rutile TiO₂ with 1 M for Ti in 16 formula units, stress-free: M changes", "rutile TiO₂ with n times 1 Sn for Ti, in the lowest arrangement found, stress-free: the share changes", "rutile TiO₂ with n times 1 Sn for Ti, with its cations in a quasi-random order, stress-free: the share changes"], "method": "Plane-wave PAW DFT in VASP 6.6.1 (a patched build, r10), at 0 K and without spin, in a neutral periodic cell, Ti₁₅SnO₃₂. It has a cutoff of 600 eV, mostly the GW potentials, a correction for Pulay stress, and 8 k-points, moved a quarter of a step off Γ. The learned potential PET-MAD searched for distortions from 34 shaken starts, and PBEsol relaxed its lowest minimum. Each functional relaxed the atoms and the lattice itself, and went on downhill wherever a vibration at Γ was unstable, alone or with a strain, whose stiffness was taken from the learned potential. So only distortions with this cell's period were tried. Each other phase has its own search and relaxations, in a cell and on a k-mesh of its own. The α-PbO₂-type and brookite cells had no test of their vibrations in DFT. HSE06's energies are for the r²SCAN+rVV10 structures, as PBEsol's on a fine k-mesh plus the hybrid's change from it on a coarse one.", "definitions": "A formula unit is that of the undoped host, TiO₂, with its share of any added or missing atoms. Energies have no zero-point or thermal part, and no surfaces. A cell's framework is the bonds of the cations on Ti's sites, up to 1.3 times each one's mean length. The cell counts as its phase while it keeps most of the ideal framework's bonds, gains few others, and keeps roughly its shape, so it may be tilted, distorted, or rebuilt around a dopant. Coordinations are Hoppe's effective ones. Other compounds of these elements, which weren't tried, may lie lower.", "known_errors": ["Against measurements, where the first method is judged by marks that were set beforehand.", "The enthalpy from undoped rutile to anatase, brookite and α-PbO₂-type TiO₂, in r²SCAN+rVV10, PBEsol, the LDA and HSE06: 3 changes are off by 169%, 287%, 240% and 305% of their mean size (mark 50%); the sign is right in 0, 0, 0 and 0 of 3 (mark 100%). That misses.", "No energy of splitting has a check against measurements.", "Every method here puts undoped anatase, brookite and α-PbO₂-type TiO₂ below rutile, though all three are measured to lie above it.", "In four cases, finer k-meshes moved these energies by up to 1.5 meV per formula unit (6% of that difference), and HSE06's by up to 4 meV (1% of that one).", "A doped cell is one arrangement, and not an average over them. So the arrangement, and the cell's shape, can decide the sign of a change, and of a trend with the share.", "The learned potential slightly favours polar forms. Of the first 135 cells that were searched again from another seed, two ended lower, by 1 and 4 meV per formula unit. "], "a_formula_unit_could_split_into": {"rutile TiO₂": 0.937, "rutile SnO₂": 0.063}, "the anatase phase's energy over the rutile one's, in meV per formula unit": {"r²SCAN+rVV10": 13.9, "PBEsol": -47.3, "LDA": -17.8, "HSE06": -77.4, "methods_agree_on_the_sign": "no"}, "the α-PbO₂-type phase's energy over the rutile one's, in meV per formula unit": {"r²SCAN+rVV10": -29.5, "PBEsol": -25.8, "LDA": -32.2, "HSE06": -11.3, "methods_agree_on_the_sign": "yes"}, "the brookite phase's energy over the rutile one's, in meV per formula unit": {"r²SCAN+rVV10": -4.5, "PBEsol": -30.8, "LDA": -20.4, "HSE06": -31.5, "methods_agree_on_the_sign": "yes"}, "its energy over the compounds into which it could split, in meV per formula unit": {"r²SCAN+rVV10": 20.3, "PBEsol": 21.5, "LDA": 23.2, "HSE06": 21.1, "methods_agree_on_the_sign": "yes"}, "changes": {"from": "rutile TiO₂, stress-free", "the anatase phase's energy over the rutile one's, in meV per formula unit": {"r²SCAN+rVV10": 18.2, "PBEsol": 15.5, "LDA": 16.8, "HSE06": 13.9, "methods_agree_on_the_sign": "yes"}, "the α-PbO₂-type phase's energy over the rutile one's, in meV per formula unit": {"r²SCAN+rVV10": -2.9, "PBEsol": -3.4, "LDA": -3.7, "HSE06": -5.1, "methods_agree_on_the_sign": "yes"}, "the brookite phase's energy over the rutile one's, in meV per formula unit": {"r²SCAN+rVV10": 11.2, "PBEsol": 10.5, "LDA": 11.0, "HSE06": 9.3, "methods_agree_on_the_sign": "yes"}}, "each_phase_in_r²SCAN+rVV10": {"rutile": {"space_group": "Fmmm", "a_b_c_A": [4.596, 4.596, 2.967], "volume_per_formula_unit_A3": 31.34, "mean_bond_A_and_coordination": {"Ti": [1.955, 6.0], "Sn": [2.035, 6.0]}, "framework's_bonds": {"ideal": 96, "lost": 0, "new": 0}, "largest_shift_from_an_ideal_site_A": 0.09, "HSE06_gap_eV": 3.4}, "anatase": {"space_group": "P-4m2", "a_b_c_A": [3.784, 3.784, 9.612], "volume_per_formula_unit_A3": 34.41, "mean_bond_A_and_coordination": {"Ti": [1.947, 5.9], "Sn": [2.026, 6.0]}, "framework's_bonds": {"ideal": 96, "lost": 0, "new": 0}, "largest_shift_from_an_ideal_site_A": 0.09, "HSE06_gap_eV": 3.75}, "α-PbO₂-type": {"space_group": "C2", "a_b_c_A": [4.548, 5.517, 4.904], "volume_per_formula_unit_A3": 30.77, "mean_bond_A_and_coordination": {"Ti": [1.941, 5.5], "Sn": [2.041, 5.9]}, "framework's_bonds": {"ideal": 96, "lost": 0, "new": 0}, "largest_shift_from_an_ideal_site_A": 0.11, "HSE06_gap_eV": 4.14}, "brookite": {"space_group": "P1", "a_b_c_A": [9.198, 5.458, 5.15], "volume_per_formula_unit_A3": 32.31, "mean_bond_A_and_coordination": {"Ti": [1.945, 5.8], "Sn": [2.035, 6.0]}, "framework's_bonds": {"ideal": 96, "lost": 0, "new": 0}, "largest_shift_from_an_ideal_site_A": 0.11, "HSE06_gap_eV": 3.98}, "rutile TiO₂": {"space_group": "P4_2/mnm", "a_b_c_A": [4.584, 4.584, 2.951], "volume_per_formula_unit_A3": 31.0, "mean_bond_A_and_coordination": {"Ti": [1.954, 6.0]}, "framework's_bonds": {"ideal": 48, "lost": 0, "new": 0}, "largest_shift_from_an_ideal_site_A": 0.0, "HSE06_gap_eV": 3.4}, "rutile SnO₂": {"space_group": "P4_2/mnm", "a_b_c_A": [4.747, 4.747, 3.201], "volume_per_formula_unit_A3": 36.07, "mean_bond_A_and_coordination": {"Sn": [2.061, 6.0]}, "framework's_bonds": {"ideal": 48, "lost": 0, "new": 0}, "largest_shift_from_an_ideal_site_A": 0.01, "HSE06_gap_eV": 2.91}}, "run_times": ["a search with the learned potential PET-MAD, 6 runs (24 to 48 atoms): 56 to 176 s each on 16 vCPUs (AMD EPYC, Intel Xeon).", "PBEsol relaxation in VASP, 11 runs (48 atoms): 109 to 1,343 s each on 32 vCPUs (AMD EPYC, Intel Xeon).", "PBEsol forces on displaced atoms in VASP, 31 runs (48 atoms): 1,166 to 3,736 s each on 32 vCPUs (AMD EPYC, Intel Xeon).", "r²SCAN+rVV10 relaxation in VASP, 5 runs (48 atoms): 510 to 2,503 s each on 32 vCPUs (AMD EPYC, Intel Xeon).", "PBEsol permittivity and Born charges by perturbation theory in VASP, 3 runs (48 atoms): 1,826 to 6,747 s each on 32 vCPUs (AMD EPYC).", "r²SCAN+rVV10 forces on displaced atoms in VASP, 7 runs (48 atoms): 1,000 to 2,023 s each on 32 vCPUs (AMD EPYC, Intel Xeon).", "r²SCAN+rVV10 relaxation under constant forces in VASP, 3 runs (48 atoms): 1,463 to 3,147 s each on 32 vCPUs (AMD EPYC, Intel Xeon).", "r²SCAN+rVV10 levels on a fine mesh in VASP (48 atoms): 1,275 s on 32 vCPUs (AMD EPYC).", "PBEsol relaxation under constant forces in VASP, 2 runs (48 atoms): 820 to 1,212 s each on 32 vCPUs (AMD EPYC).", "PBEsol levels on a fine mesh in VASP, 5 runs (48 atoms): 705 to 1,165 s each on 32 vCPUs (AMD EPYC).", "LDA relaxation in VASP, 4 runs (48 atoms): 165 to 1,228 s each on 32 vCPUs (AMD EPYC).", "LDA forces on displaced atoms in VASP, 5 runs (48 atoms): 145 to 1,517 s each on 32 vCPUs (AMD EPYC, Intel Xeon).", "LDA permittivity and Born charges by perturbation theory in VASP (48 atoms): 2,996 s on 32 vCPUs (AMD EPYC).", "LDA relaxation under constant forces in VASP, 2 runs (48 atoms): 524 to 1,249 s each on 32 vCPUs (AMD EPYC).", "LDA levels on a fine mesh in VASP (48 atoms): 923 s on 32 vCPUs (AMD EPYC).", "HSE06 single point in VASP, 6 runs (24 to 48 atoms): 648 to 2,247 s each on 32 vCPUs (AMD EPYC, Intel Xeon).", "dielectric-dependent hybrid single point in VASP (48 atoms): 2,241 s on 32 vCPUs (AMD EPYC).", "PBEsol relaxation in VASP, 6 runs (24 atoms): 154 to 585 s each on 16 vCPUs (AMD EPYC, Intel Xeon).", "PBEsol forces on displaced atoms in VASP, 9 runs (24 atoms): 512 to 931 s each on 16 vCPUs (AMD EPYC, Intel Xeon).", "r²SCAN+rVV10 relaxation in VASP, 3 runs (24 atoms): 811 to 1,492 s each on 16 vCPUs (AMD EPYC).", "PBEsol permittivity and Born charges by perturbation theory in VASP, 2 runs (24 atoms): 1,226 to 1,533 s each on 16 vCPUs (AMD EPYC).", "r²SCAN+rVV10 forces on displaced atoms in VASP, 4 runs (24 atoms): 730 to 854 s each on 16 vCPUs (Intel Xeon).", "LDA relaxation in VASP, 2 runs (24 atoms): 320 to 877 s each on 16 vCPUs (AMD EPYC).", "LDA forces on displaced atoms in VASP, 2 runs (24 atoms): 286 to 532 s each on 16 vCPUs (AMD EPYC, Intel Xeon).", "PBEsol levels on a fine mesh in VASP, 2 runs (24 atoms): 229 to 295 s each on 16 vCPUs (AMD EPYC, Intel Xeon)."]}